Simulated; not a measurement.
{"material": "amorphous Ga₀.₆Zr₀.₄O₁.₂₄N₀.₃₁ on Si", "family": "amorphous insulators on silicon, germanium and other cubic channels", "design": {"channel": "Si", "host": "Ga", "guest": "Zr", "share": 0.4, "nitrogen": 0.2}, "what": "one periodic stack of amorphous Ga₀.₆Zr₀.₄O₁.₂₄N₀.₃₁ and Si(001), with two interfaces", "formula": "Ga30Zr20N18O74Si88", "method": "A stack is periodic, with two abrupt interfaces on Si(001), and has no native oxide, interlayer, hydrogen or fixed charge. The insulator has just enough extra anions to take the electrons of the faces' cut bonds. The insulator was melted and quenched between the faces by the learned potential PET-MAD, with every mass set to 25 u, under restraints that keep the channel whole, its back bonds free of anions, the anions apart and the film unpolarised. Then r²SCAN relaxed it for up to about eight steps at one k-point, with the channel's inner planes held, and lined up the two sides by the potentials at their atoms. The insulator's edges are medians over 6 cells of the glass alone, which PET-MAD quenched and r²SCAN relaxed. They are from PBE0 with 1/ε∞ of exact exchange, in one snapshot of PET-MAD's zero-point and 300 K vibrations. The channel's edges are HSE06's at r²SCAN's lattice, with the valence edge raised as spin–orbit coupling raises r²SCAN's. The code is our DFT code, but for the channel's lattice and spin–orbit shift and the glass's ε∞, which are VASP's.", "check_against_measurements": {"summary": "This method failed its check, against internal photoemission from one group on 12 channels and photoemission from seven groups on silicon. Between channels, a change in the insulator's conduction edge over the channel's valence edge was 0.68 eV off (root mean square), where 0.5 was allowed and predicting no change gives 0.70. A change of insulator was 0.69 eV off for electrons, against 0.64, and 0.87 for holes, against 0.92. Without silica, both were about twice as far off as predicting no change. Against internal photoemission, the conduction edges of insulators other than silica lay 0.5 eV too low on silicon, on average, and 0.5 eV too high on germanium. Barriers for holes were 0.7 eV too high on average, and Al₂O₃'s and HfO₂'s on silicon 0.9 to 2.3 eV too high. Nine of the alloy channels weren't compared, SiGe among them. The channel's gap, which the barrier for electrons subtracts, is unchecked, as are the density, the permittivity and the bonds.", "properties": {}}, "caveats": ["The potential feels no long-range field, and it sets where the ions near the interface end up, and so the interface's dipole. Melting eight pairs again in r²SCAN moved their mean barriers by up to 0.7 eV, and the standard errors leave that out.", "A stack has a gap if r²SCAN gives it over 0.3 eV at its one k-point. The others are averaged in, and the mean is unsound if they are the majority.", "By our own rule, a cell is partly crystallised if its cations' strongest Bragg peak is over half a perfect crystal's. Glassy ones have 0.15 to 0.4 of it, and some lie between.", "The hybrid's gaps of these glasses can miss those of real films by about 2 eV either way. Silica's is 9.9 eV against a measured 8.9 (Afanas'ev and Stesmans, 2000)."], "this_stack": {"electron_barrier_ev": 0.599, "hole_barrier_ev": 2.67, "r2scan_gap_at_one_k_point_ev": 1.06}, "mean_of_all_stacks": {"electron_barrier_ev": 0.492, "hole_barrier_ev": 2.775, "percent_with_a_gap": 60.0}, "partly_crystallised": false, "strongest_bragg_peak_of_the_cations": 0.205, "mean_atom_of_the_channel_faces": {"bonds_to_insulator_anions": 2.0, "bonds_to_insulator_cations": 0.0, "bonds_along_the_face": 0.0, "share_with_under_four_bonds": 0.0}, "largest_force_left_ev_angstrom": 0.1, "quench_ps": 14.1, "structure_from_learned_potential": {"lattice_angstrom": [[10.88, 0.0, 0.0], [0.0, 10.88, 0.0], [0.0, 0.0, 31.757]], "sites_fractional": [["Si", 0.9975, 0.0065, 0.4273], ["Si", 0.2301, 0.207, 0.4325], ["Si", 0.9932, 0.4668, 0.4361], ["Si", 0.2733, 0.7713, 0.4274], ["Si", 0.4781, 0.9778, 0.4254], ["Si", 0.7566, 0.2844, 0.4373], ["Si", 0.5168, 0.5343, 0.4265], ["Si", 0.7313, 0.7278, 0.4284], ["Si", 0.1288, 0.3653, 0.3901], ["Si", 0.3734, 0.1207, 0.3845], ["Si", 0.1168, 0.8678, 0.3864], ["Si", 0.3761, 0.6324, 0.3824], ["Si", 0.6227, 0.3804, 0.3881], ["Si", 0.8563, 0.1298, 0.3907], ["Si", 0.6238, 0.8687, 0.385], ["Si", 0.8814, 0.6146, 0.3903], ["Si", 0.9963, 0.2466, 0.3455], ["Si", 0.2444, 0.9964, 0.3428], ["Si", 0.9956, 0.7422, 0.344], ["Si", 0.2475, 0.4963, 0.3446], ["Si", 0.5, 0.2516, 0.3443], ["Si", 0.7468, 0.0003, 0.3441], ["Si", 0.5009, 0.7523, 0.3401], ["Si", 0.752, 0.4993, 0.3442], ["Si", 0.125, 0.125, 0.2998], ["Si", 0.375, 0.375, 0.2998], ["Si", 0.125, 0.625, 0.2998], ["Si", 0.375, 0.875, 0.2998], ["Si", 0.625, 0.125, 0.2998], ["Si", 0.875, 0.375, 0.2998], ["Si", 0.625, 0.625, 0.2998], ["Si", 0.875, 0.875, 0.2998], ["Si", 0.0, 0.0, 0.2569], ["Si", 0.25, 0.25, 0.2569], ["Si", 0.0, 0.5, 0.2569], ["Si", 0.25, 0.75, 0.2569], ["Si", 0.5, 0.0, 0.2569], ["Si", 0.75, 0.25, 0.2569], ["Si", 0.5, 0.5, 0.2569], ["Si", 0.75, 0.75, 0.2569], ["Si", 0.125, 0.375, 0.2141], ["Si", 0.375, 0.125, 0.2141], ["Si", 0.125, 0.875, 0.2141], ["Si", 0.375, 0.625, 0.2141], ["Si", 0.625, 0.375, 0.2141], ["Si", 0.875, 0.125, 0.2141], ["Si", 0.625, 0.875, 0.2141], ["Si", 0.875, 0.625, 0.2141], ["Si", 0.0, 0.25, 0.1713], ["Si", 0.25, 0.0, 0.1713], ["Si", 0.0, 0.75, 0.1713], ["Si", 0.25, 0.5, 0.1713], ["Si", 0.5, 0.25, 0.1713], ["Si", 0.75, 0.0, 0.1713], ["Si", 0.5, 0.75, 0.1713], ["Si", 0.75, 0.5, 0.1713], ["Si", 0.125, 0.125, 0.1285], ["Si", 0.375, 0.375, 0.1285], ["Si", 0.125, 0.625, 0.1285], ["Si", 0.375, 0.875, 0.1285], ["Si", 0.625, 0.125, 0.1285], ["Si", 0.875, 0.375, 0.1285], ["Si", 0.625, 0.625, 0.1285], ["Si", 0.875, 0.875, 0.1285], ["Si", 0.0045, 0.9967, 0.083], ["Si", 0.2504, 0.25, 0.0846], ["Si", 0.0028, 0.4984, 0.0848], ["Si", 0.2499, 0.7522, 0.0836], ["Si", 0.4982, 0.0051, 0.0877], ["Si", 0.7497, 0.2513, 0.0851], ["Si", 0.5011, 0.5, 0.0836], ["Si", 0.753, 0.7488, 0.0861], ["Si", 0.1302, 0.3741, 0.0402], ["Si", 0.3802, 0.1288, 0.0427], ["Si", 0.1339, 0.8797, 0.0362], ["Si", 0.3791, 0.6286, 0.0405], ["Si", 0.6274, 0.3762, 0.04], ["Si", 0.8771, 0.1258, 0.0426], ["Si", 0.6278, 0.8821, 0.048], ["Si", 0.8825, 0.6317, 0.0422], ["Si", 0.9824, 0.2663, 0.9989], ["Si", 0.2896, 0.9889, 0.9958], ["Si", 0.0302, 0.7276, 0.9955], ["Si", 0.2369, 0.5197, 0.998], ["Si", 0.5228, 0.2273, 0.9976], ["Si", 0.7305, 0.0184, 0.0025], ["Si", 0.4931, 0.7811, 0.0036], ["Si", 0.7785, 0.4843, 0.0008], ["O", 0.3736, 0.6812, 0.7418], ["Zr", 0.5329, 0.6388, 0.6944], ["N", 0.2435, 0.2002, 0.7857], ["O", 0.2746, 0.0547, 0.9511], ["Ga", 0.2548, 0.338, 0.8211], ["O", 0.9873, 0.9821, 0.48], ["N", 0.9619, 0.1913, 0.8592], ["Ga", 0.3512, 0.21, 0.5325], ["O", 0.2662, 0.9568, 0.7257], ["O", 0.4523, 0.9581, 0.7763], ["O", 0.6087, 0.9363, 0.7047], ["O", 0.5608, 0.2531, 0.8211], ["Ga", 0.619, 0.1156, 0.5065], ["N", 0.4775, 0.8311, 0.859], ["O", 0.0376, 0.1887, 0.6177], ["Ga", 0.8643, 0.5422, 0.6719], ["Ga", 0.7185, 0.8763, 0.7509], ["Zr", 0.2653, 0.5229, 0.4952], ["Zr", 0.8708, 0.3501, 0.8217], ["O", 0.8212, 0.1896, 0.7875], ["N", 0.0746, 0.4923, 0.4813], ["Ga", 0.7458, 0.3614, 0.529], ["Ga", 0.3437, 0.508, 0.7504], ["N", 0.8324, 0.1387, 0.664], ["O", 0.6268, 0.6265, 0.444], ["O", 0.5623, 0.6037, 0.6265], ["Ga", 0.0479, 0.8176, 0.8965], ["O", 0.2335, 0.71, 0.4729], ["Ga", 0.0677, 0.5624, 0.7263], ["Ga", 0.0067, 0.5545, 0.8516], ["O", 0.7255, 0.9227, 0.8086], ["Ga", 0.6815, 0.072, 0.6816], ["N", 0.0429, 0.7144, 0.8503], ["Zr", 0.4586, 0.7692, 0.7994], ["O", 0.7294, 0.0108, 0.5274], ["O", 0.6263, 0.0868, 0.6239], ["O", 0.0714, 0.9559, 0.8037], ["Zr", 0.762, 0.7307, 0.947], ["N", 0.4743, 0.4757, 0.7134], ["O", 0.5303, 0.047, 0.4655], ["N", 0.1274, 0.7692, 0.6017], ["Ga", 0.4854, 0.3135, 0.6975], ["Zr", 0.7183, 0.6051, 0.5847], ["Zr", 0.7456, 0.583, 0.7656], ["Ga", 0.932, 0.1209, 0.7131], ["Zr", 0.255, 0.014, 0.7978], ["Ga", 0.543, 0.4356, 0.8283], ["O", 0.275, 0.8107, 0.803], ["O", 0.6006, 0.7407, 0.7505], ["O", 0.085, 0.1882, 0.7029], ["O", 0.5877, 0.7479, 0.9662], ["Ga", 0.263, 0.87, 0.6237], ["O", 0.7292, 0.3755, 0.8607], ["Ga", 0.2304, 0.3862, 0.5772], ["Ga", 0.2492, 0.7856, 0.7198], ["N", 0.068, 0.4501, 0.5824], ["Ga", 0.489, 0.456, 0.6094], ["N", 0.2449, 0.1888, 0.4871], ["N", 0.0934, 0.737, 0.7419], ["N", 0.9572, 0.4438, 0.894], ["O", 0.2649, 0.3112, 0.881], ["O", 0.628, 0.4184, 0.5735], ["O", 0.5432, 0.3245, 0.642], ["O", 0.3892, 0.052, 0.6525], ["O", 0.5102, 0.3974, 0.8852], ["Ga", 0.9628, 0.7903, 0.6189], ["Zr", 0.6381, 0.9148, 0.8669], ["O", 0.9426, 0.8847, 0.667], ["N", 0.748, 0.5411, 0.9519], ["O", 0.9631, 0.7626, 0.9499], ["O", 0.1137, 0.1062, 0.4309], ["N", 0.8835, 0.9886, 0.7463], ["Zr", 0.8313, 0.8698, 0.5244], ["O", 0.7136, 0.7523, 0.5539], ["Ga", 0.6561, 0.2368, 0.7725], ["O", 0.9812, 0.7165, 0.5313], ["O", 0.2878, 0.4585, 0.9553], ["O", 0.5299, 0.0492, 0.8985], ["Zr", 0.8969, 0.0312, 0.8172], ["O", 0.8735, 0.3772, 0.4477], ["Ga", 0.194, 0.2798, 0.7366], ["O", 0.7431, 0.0865, 0.8671], ["O", 0.4817, 0.2634, 0.9494], ["O", 0.3294, 0.2284, 0.6989], ["Zr", 0.1579, 0.7697, 0.5351], ["Zr", 0.8746, 0.1004, 0.9135], ["Ga", 0.9595, 0.3316, 0.6022], ["O", 0.1499, 0.9925, 0.6394], ["O", 0.0476, 0.5802, 0.6651], ["O", 0.2962, 0.7397, 0.6643], ["O", 0.1302, 0.6199, 0.9854], ["O", 0.9075, 0.5086, 0.7273], ["O", 0.8351, 0.7487, 0.7479], ["Ga", 0.3787, 0.3713, 0.9192], ["Zr", 0.2172, 0.1547, 0.648], ["O", 0.7879, 0.9652, 0.9582], ["Zr", 0.7087, 0.2608, 0.6203], ["O", 0.3239, 0.4639, 0.6211], ["O", 0.7904, 0.8013, 0.4674], ["O", 0.0099, 0.2121, 0.9501], ["O", 0.8847, 0.3785, 0.9922], ["Ga", 0.7976, 0.4198, 0.9139], ["N", 0.5822, 0.1823, 0.7214], ["O", 0.1984, 0.9488, 0.5327], ["O", 0.9444, 0.9519, 0.8828], ["O", 0.3465, 0.382, 0.5348], ["O", 0.3757, 0.4531, 0.8064], ["O", 0.3917, 0.8779, 0.983], ["O", 0.5884, 0.5894, 0.8092], ["O", 0.4941, 0.1353, 0.5505], ["O", 0.7058, 0.5817, 0.6981], ["O", 0.8277, 0.5067, 0.5397], ["O", 0.8487, 0.6606, 0.6254], ["Ga", 0.4783, 0.0312, 0.6002], ["O", 0.7531, 0.2495, 0.9276], ["O", 0.0921, 0.4024, 0.8303], ["O", 0.8319, 0.4039, 0.6376], ["O", 0.6214, 0.1155, 0.9911], ["O", 0.7387, 0.7766, 0.8909], ["O", 0.8243, 0.2601, 0.5705], ["O", 0.3699, 0.8806, 0.4404], ["O", 0.8819, 0.535, 0.8098], ["Ga", 0.9989, 0.5384, 0.5321], ["Zr", 0.1835, 0.6026, 0.622], ["Zr", 0.3488, 0.9412, 0.9017], ["N", 0.2396, 0.6039, 0.5515], ["O", 0.2859, 0.042, 0.8571], ["Ga", 0.1063, 0.7784, 0.802], ["Ga", 0.9611, 0.8431, 0.7239], ["Zr", 0.6041, 0.2192, 0.8875], ["O", 0.4281, 0.4964, 0.465], ["Zr", 0.0756, 0.3018, 0.8918], ["O", 0.2731, 0.219, 0.5894], ["O", 0.9141, 0.9269, 0.5855], ["O", 0.7175, 0.3958, 0.775], ["N", 0.189, 0.4508, 0.7381], ["Ga", 0.1394, 0.0564, 0.4966], ["N", 0.6912, 0.2628, 0.4863], ["Ga", 0.9527, 0.0378, 0.6283], ["O", 0.3985, 0.8887, 0.5908], ["O", 0.205, 0.8398, 0.9124], ["Zr", 0.4381, 0.0352, 0.7177]]}, "structure_after_r2scan": {"lattice_angstrom": [[10.88, 0.0, 0.0], [0.0, 10.88, 0.0], [0.0, 0.0, 31.757]], "sites_fractional": [["Si", 0.9996, 0.0056, 0.4263], ["Si", 0.2313, 0.2064, 0.4315], ["Si", 0.9935, 0.4669, 0.4354], ["Si", 0.2738, 0.7727, 0.4267], ["Si", 0.4789, 0.9777, 0.4249], ["Si", 0.7579, 0.285, 0.4369], ["Si", 0.5163, 0.5358, 0.4254], ["Si", 0.7313, 0.7276, 0.4276], ["Si", 0.1292, 0.3656, 0.3898], ["Si", 0.375, 0.1208, 0.3842], ["Si", 0.1172, 0.8667, 0.3859], ["Si", 0.3755, 0.6337, 0.3819], ["Si", 0.623, 0.3804, 0.3883], ["Si", 0.8561, 0.1291, 0.3911], ["Si", 0.6245, 0.869, 0.3851], ["Si", 0.8817, 0.6147, 0.3906], ["Si", 0.9963, 0.2458, 0.3453], ["Si", 0.2449, 0.9966, 0.3426], ["Si", 0.9951, 0.7416, 0.3435], ["Si", 0.2478, 0.4967, 0.3442], ["Si", 0.501, 0.2519, 0.3439], ["Si", 0.747, 0.0001, 0.3438], ["Si", 0.5015, 0.7532, 0.34], ["Si", 0.7522, 0.4996, 0.344], ["Si", 0.125, 0.125, 0.2998], ["Si", 0.375, 0.375, 0.2998], ["Si", 0.125, 0.625, 0.2998], ["Si", 0.375, 0.875, 0.2998], ["Si", 0.625, 0.125, 0.2998], ["Si", 0.875, 0.375, 0.2998], ["Si", 0.625, 0.625, 0.2998], ["Si", 0.875, 0.875, 0.2998], ["Si", 0.0, 0.0, 0.2569], ["Si", 0.25, 0.25, 0.2569], ["Si", 0.0, 0.5, 0.2569], ["Si", 0.25, 0.75, 0.2569], ["Si", 0.5, 0.0, 0.2569], ["Si", 0.75, 0.25, 0.2569], ["Si", 0.5, 0.5, 0.2569], ["Si", 0.75, 0.75, 0.2569], ["Si", 0.125, 0.375, 0.2141], ["Si", 0.375, 0.125, 0.2141], ["Si", 0.125, 0.875, 0.2141], ["Si", 0.375, 0.625, 0.2141], ["Si", 0.625, 0.375, 0.2141], ["Si", 0.875, 0.125, 0.2141], ["Si", 0.625, 0.875, 0.2141], ["Si", 0.875, 0.625, 0.2141], ["Si", 0.0, 0.25, 0.1713], ["Si", 0.25, 0.0, 0.1713], ["Si", 0.0, 0.75, 0.1713], ["Si", 0.25, 0.5, 0.1713], ["Si", 0.5, 0.25, 0.1713], ["Si", 0.75, 0.0, 0.1713], ["Si", 0.5, 0.75, 0.1713], ["Si", 0.75, 0.5, 0.1713], ["Si", 0.125, 0.125, 0.1285], ["Si", 0.375, 0.375, 0.1285], ["Si", 0.125, 0.625, 0.1285], ["Si", 0.375, 0.875, 0.1285], ["Si", 0.625, 0.125, 0.1285], ["Si", 0.875, 0.375, 0.1285], ["Si", 0.625, 0.625, 0.1285], ["Si", 0.875, 0.875, 0.1285], ["Si", 0.0039, 0.9966, 0.083], ["Si", 0.2497, 0.2503, 0.0848], ["Si", 0.0019, 0.4984, 0.0847], ["Si", 0.2502, 0.7514, 0.0834], ["Si", 0.4983, 0.0052, 0.0877], ["Si", 0.7487, 0.2509, 0.0851], ["Si", 0.5, 0.5001, 0.0836], ["Si", 0.7521, 0.7493, 0.0861], ["Si", 0.1282, 0.3732, 0.0401], ["Si", 0.3784, 0.1284, 0.0427], ["Si", 0.132, 0.8786, 0.036], ["Si", 0.3779, 0.6274, 0.0396], ["Si", 0.6254, 0.3753, 0.0398], ["Si", 0.8748, 0.1236, 0.0423], ["Si", 0.6258, 0.8803, 0.0476], ["Si", 0.8795, 0.6309, 0.0417], ["Si", 0.9786, 0.2662, 0.9994], ["Si", 0.288, 0.9884, 0.9963], ["Si", 0.0282, 0.726, 0.9956], ["Si", 0.2333, 0.5186, 0.9979], ["Si", 0.5216, 0.2253, 0.9978], ["Si", 0.7272, 0.0168, 0.0023], ["Si", 0.4911, 0.7809, 0.0028], ["Si", 0.7756, 0.4827, 0.0009], ["O", 0.3721, 0.6808, 0.7421], ["Zr", 0.533, 0.6374, 0.6951], ["N", 0.2386, 0.1993, 0.7852], ["O", 0.2734, 0.0552, 0.9514], ["Ga", 0.2463, 0.337, 0.8209], ["O", 0.9912, 0.9774, 0.4788], ["N", 0.9604, 0.1897, 0.86], ["Ga", 0.3528, 0.208, 0.5319], ["O", 0.2664, 0.9566, 0.7256], ["O", 0.4496, 0.9609, 0.7767], ["O", 0.6059, 0.9366, 0.7057], ["O", 0.5588, 0.2561, 0.8193], ["Ga", 0.6211, 0.115, 0.5059], ["N", 0.4778, 0.8308, 0.8592], ["O", 0.0374, 0.1875, 0.6173], ["Ga", 0.8643, 0.5417, 0.6723], ["Ga", 0.7171, 0.8757, 0.7519], ["Zr", 0.2667, 0.5238, 0.4946], ["Zr", 0.8707, 0.3485, 0.8221], ["O", 0.8233, 0.1883, 0.7875], ["N", 0.0762, 0.4906, 0.4808], ["Ga", 0.7436, 0.3621, 0.5292], ["Ga", 0.3424, 0.5083, 0.7506], ["N", 0.8314, 0.1361, 0.6643], ["O", 0.6255, 0.6278, 0.4434], ["O", 0.5621, 0.6039, 0.6271], ["Ga", 0.0442, 0.8174, 0.8967], ["O", 0.2332, 0.7102, 0.4722], ["Ga", 0.0691, 0.5638, 0.7253], ["Ga", 0.0024, 0.5551, 0.8525], ["O", 0.7224, 0.921, 0.8096], ["Ga", 0.6804, 0.0698, 0.6817], ["N", 0.0438, 0.7136, 0.8504], ["Zr", 0.4573, 0.7728, 0.7996], ["O", 0.7326, 0.0105, 0.5267], ["O", 0.6257, 0.0862, 0.6242], ["O", 0.0701, 0.9553, 0.8042], ["Zr", 0.7585, 0.7262, 0.9473], ["N", 0.4736, 0.4742, 0.7139], ["O", 0.53, 0.0473, 0.4653], ["N", 0.1288, 0.7693, 0.6013], ["Ga", 0.4859, 0.3129, 0.6977], ["Zr", 0.7178, 0.6063, 0.5849], ["Zr", 0.7464, 0.5809, 0.7664], ["Ga", 0.9304, 0.1203, 0.7139], ["Zr", 0.2537, 0.015, 0.7991], ["Ga", 0.5329, 0.4336, 0.8281], ["O", 0.2737, 0.811, 0.8026], ["O", 0.5985, 0.7412, 0.7509], ["O", 0.083, 0.1882, 0.7023], ["O", 0.5829, 0.7493, 0.9642], ["Ga", 0.2634, 0.8698, 0.6238], ["O", 0.7286, 0.3691, 0.861], ["Ga", 0.2304, 0.3831, 0.5768], ["Ga", 0.2493, 0.7859, 0.7199], ["N", 0.0694, 0.4495, 0.5818], ["Ga", 0.4907, 0.4562, 0.6097], ["N", 0.2495, 0.184, 0.486], ["N", 0.0935, 0.7371, 0.7417], ["N", 0.9531, 0.4436, 0.8942], ["O", 0.2583, 0.3132, 0.8806], ["O", 0.6271, 0.4202, 0.5734], ["O", 0.5454, 0.3251, 0.6423], ["O", 0.3879, 0.0491, 0.6525], ["O", 0.5039, 0.393, 0.8845], ["Ga", 0.9649, 0.7894, 0.6193], ["Zr", 0.6395, 0.9122, 0.8687], ["O", 0.9441, 0.8839, 0.6672], ["N", 0.7426, 0.5383, 0.9518], ["O", 0.9607, 0.7624, 0.95], ["O", 0.1149, 0.1057, 0.4304], ["N", 0.8822, 0.987, 0.7471], ["Zr", 0.8332, 0.8685, 0.5237], ["O", 0.715, 0.7521, 0.5535], ["Ga", 0.6583, 0.2386, 0.7716], ["O", 0.9834, 0.7152, 0.5307], ["O", 0.2824, 0.4562, 0.9549], ["O", 0.5283, 0.049, 0.8981], ["Zr", 0.8953, 0.0307, 0.8184], ["O", 0.8747, 0.3774, 0.4479], ["Ga", 0.1932, 0.2793, 0.7358], ["O", 0.7418, 0.0852, 0.8673], ["O", 0.4805, 0.2618, 0.9493], ["O", 0.3299, 0.227, 0.699], ["Zr", 0.1591, 0.7709, 0.5345], ["Zr", 0.8712, 0.0984, 0.9151], ["Ga", 0.9606, 0.3325, 0.6027], ["O", 0.15, 0.9911, 0.6394], ["O", 0.0492, 0.5776, 0.6641], ["O", 0.297, 0.7393, 0.6641], ["O", 0.1279, 0.6191, 0.984], ["O", 0.9092, 0.5118, 0.7276], ["O", 0.8331, 0.7478, 0.748], ["Ga", 0.3743, 0.3669, 0.9197], ["Zr", 0.2162, 0.1532, 0.6478], ["O", 0.7828, 0.9641, 0.9572], ["Zr", 0.7104, 0.26, 0.6212], ["O", 0.3251, 0.4629, 0.6202], ["O", 0.7905, 0.8006, 0.467], ["O", 0.0066, 0.2113, 0.9503], ["O", 0.8821, 0.3782, 0.9908], ["Ga", 0.7941, 0.4165, 0.9145], ["N", 0.5836, 0.1824, 0.7208], ["O", 0.1999, 0.949, 0.5329], ["O", 0.9397, 0.9504, 0.8826], ["O", 0.3425, 0.3802, 0.5336], ["O", 0.3674, 0.4522, 0.8066], ["O", 0.3897, 0.8783, 0.9824], ["O", 0.5851, 0.5819, 0.8076], ["O", 0.4965, 0.1351, 0.5505], ["O", 0.7053, 0.5805, 0.698], ["O", 0.8282, 0.506, 0.5405], ["O", 0.8492, 0.6597, 0.6253], ["Ga", 0.4784, 0.0308, 0.6004], ["O", 0.7495, 0.2463, 0.9282], ["O", 0.0836, 0.4009, 0.8293], ["O", 0.834, 0.4007, 0.639], ["O", 0.6183, 0.1129, 0.99], ["O", 0.7392, 0.7699, 0.8907], ["O", 0.8234, 0.262, 0.571], ["O", 0.3704, 0.8811, 0.4403], ["O", 0.8762, 0.5368, 0.8117], ["Ga", 0.9982, 0.537, 0.5314], ["Zr", 0.1858, 0.6024, 0.6211], ["Zr", 0.3478, 0.9421, 0.9028], ["N", 0.2425, 0.6058, 0.5512], ["O", 0.2857, 0.0444, 0.8577], ["Ga", 0.1054, 0.7784, 0.802], ["Ga", 0.9593, 0.8419, 0.7243], ["Zr", 0.602, 0.2187, 0.8873], ["O", 0.4276, 0.4962, 0.464], ["Zr", 0.0713, 0.302, 0.8933], ["O", 0.2734, 0.2168, 0.5892], ["O", 0.9149, 0.9251, 0.5857], ["O", 0.7267, 0.3936, 0.7725], ["N", 0.1888, 0.4502, 0.7366], ["Ga", 0.143, 0.0535, 0.4952], ["N", 0.6919, 0.2631, 0.486], ["Ga", 0.9511, 0.037, 0.6287], ["O", 0.3976, 0.8891, 0.5902], ["O", 0.2025, 0.8413, 0.9114], ["Zr", 0.437, 0.0362, 0.7182]]}, "definitions": "The barrier for holes is the channel's valence edge less the insulator's, and that for electrons is the insulator's conduction edge less the channel's. By our own rule, the glass's valence edge passes over one filled level for every 20 anions, which in oxides usually puts it 0.2 to 0.7 eV under the highest, and with nitrogen can put it further. Its conduction edge passes over up to as many empty levels that are spread over fewer than ten atoms.", "run_times": ["r²SCAN and HSE06 on the channel's crystal in our DFT code (8 atoms): 26 s on 16 vCPUs (Intel Xeon).", "melt, quench and vibrations of the glass with PET-MAD, 6 runs (115 atoms): 1,080 to 1,860 s each on 4 vCPUs (Intel Xeon).", "r²SCAN relaxation of the glass in our DFT code, 6 runs (115 atoms): 143 to 589 s each on 16 vCPUs (AMD EPYC, Intel Xeon).", "levels of the glass in our DFT code, once with HSE06 and twice with dielectric-dependent PBE0, 6 runs (115 atoms): 314 to 599 s each on 16 vCPUs (AMD EPYC, Intel Xeon).", "melt and quench of the insulator on the channel with PET-MAD, 10 runs (230 atoms): 1,176 to 1,352 s each on 16 vCPUs (AMD EPYC, Intel Xeon).", "r²SCAN relaxation of the stack in our DFT code, 10 runs (230 atoms): 109 to 415 s each on 16 vCPUs (AMD EPYC, Intel Xeon)."]}